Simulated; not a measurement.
{"formula": "FeNi7Pd2", "space_group": "P2/m", "property": "Bader charges", "method": {"name": "r²SCAN, with Bader's analysis of the density", "program": "our DFT code", "known_error": "In our tests on over 100 crystals, our DFT code's and VASP's mean charges of an element differed by 0.01 e in the median, and by about 0.3 e at most, in perchlorates, where our DFT code's match a calculation with all the electrons."}, "notes": ["Sites are numbered by element in the order of the structure's list, and are given only where an element's atoms differ by 0.05 e or more.", "A Bader charge is not an oxidation state: in a salt it's usually smaller, and in an alloy it also counts how the atoms share the space.", "Our own script averages the atoms' charges, and gives any maximum of the density on a bond between two like atoms of a non-metal or metalloid to those atoms.", "Electrons between the atoms, as in an electride, count as an atom's unless the density has a maximum there.", "The remaining notes are on the crystal's structure and ground state.", "r²SCAN puts the magnetic metals Cr, Fe and Co too low in energy beside many of their compounds, so one that has been made can seem unstable, most of all where that element is among its competing phases.", "r²SCAN can give a metal moments that are too large, or that the real one lacks, and can choose the wrong order."], "caution": "The crystal's structure or ground state is in some doubt; see the notes after the results.", "structure": {"cell": {"a": 6.516, "b": 2.645, "c": 6.783, "beta": 92.82}, "sites": [["Fe", "1a", 0, 0, 0], ["Ni", "1h", 0.5, 0.5, 0.5], ["Ni", "2m", 0.4406, 0, 0.2111], ["Ni", "2n", 0.147, 0.5, 0.2818], ["Ni", "2n", 0.3008, 0.5, 0.944], ["Pd", "2m", 0.1811, 0, 0.6234]], "relaxed_in": "r²SCAN", "starting_structure": "a calculated one from the Alexandria database"}, "values": {"mean_charges_e": {"Fe": 0.51, "Ni": 0.01, "Pd": -0.29}, "charges_of_unlike_sites_e": {"Ni1": 0.11, "Ni2": 0.01, "Ni3": 0.03, "Ni4": -0.06}, "mean_basin_volumes_Å3": {"Fe": 10.4, "Ni": 10.9, "Pd": 15.2}}, "ground_state": {"method": "r²SCAN", "program": "our DFT code", "energy_above_hull_meV_per_atom": 100, "magnetic_order": "ferromagnetic"}, "notes_on_the_results": {"notes": ["The remaining notes are on the crystal's structure and ground state.", "Started from a learned potential's guess instead, DFT relaxes the crystal into another form, with space group P2/m and 11.66 Å³ per atom, which is 25 meV per atom lower, and which the energy above the hull doesn't count."]}, "run_times": {"this_property": ["Our DFT code, r²SCAN single point with Bader charges (10 atoms, 780 k-points, spin-polarised): 94 s on 16 vCPUs (Intel Xeon)."]}}